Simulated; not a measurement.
{"formula": "CrPt6Cu5", "space_group": "Immm", "property": "Bader charges", "method": {"name": "r²SCAN, with Bader's analysis of the density", "program": "our DFT code", "known_error": "In our tests on over 100 crystals, our DFT code's and VASP's mean charges of an element differed by 0.01 e in the median, and by about 0.3 e at most, in perchlorates, where our DFT code's match a calculation with all the electrons."}, "notes": ["Sites are numbered by element in the order of the structure's list, and are given only where an element's atoms differ by 0.05 e or more.", "A Bader charge is not an oxidation state: in a salt it's usually smaller, and in an alloy it also counts how the atoms share the space.", "Our own script averages the atoms' charges, and gives any maximum of the density on a bond between two like atoms of a non-metal or metalloid to those atoms.", "Electrons between the atoms, as in an electride, count as an atom's unless the density has a maximum there.", "The values leave out spin–orbit coupling.", "The remaining notes are on the crystal's structure and ground state.", "r²SCAN puts the magnetic metals Cr, Fe and Co too low in energy beside many of their compounds, so one that has been made can seem unstable, most of all where that element is among its competing phases.", "r²SCAN can give a metal moments that are too large, or that the real one lacks, and can choose the wrong order."], "caution": "The crystal's structure or ground state is in some doubt; see the notes after the results.", "structure": {"cell": {"a": 3.887, "b": 7.179, "c": 11.693}, "sites": [["Cr", "2a", 0, 0, 0], ["Pt", "4h", 0, 0.2525, 0.5], ["Pt", "8l", 0, 0.2487, 0.1665], ["Cu", "2d", 0.5, 0, 0.5], ["Cu", "4i", 0, 0, 0.3336], ["Cu", "4j", 0.5, 0, 0.1687]], "relaxed_in": "r²SCAN", "starting_structure": "a calculated one from the Alexandria database"}, "values": {"mean_charges_e": {"Cr": 1.18, "Pt": -0.51, "Cu": 0.38}, "charges_of_unlike_sites_e": {"Pt1": -0.55, "Pt2": -0.49}, "mean_basin_volumes_Å3": {"Cr": 9.2, "Pt": 17.2, "Cu": 10.2}}, "ground_state": {"method": "r²SCAN", "program": "our DFT code", "energy_above_hull_meV_per_atom": 11, "magnetic_order": "antiferromagnetic", "kind_of_order_is_decided_in_this_method": false}, "notes_on_the_results": {"notes": ["The remaining notes are on the crystal's structure and ground state.", "The magnetic order is undecided, since the lowest states are too close to rank with confidence."]}, "run_times": {"this_property": ["Our DFT code, r²SCAN single point with Bader charges (24 atoms, 384 k-points, spin-polarised): 2.0 min on 16 vCPUs (AMD EPYC)."]}}